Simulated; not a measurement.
{"molecule": "Ta(NH2)5", "what": "The cross section and rate for the ionisation of pentaamidotantalum by electrons, with its polarisability, in the gas", "formula": "H10N5Ta", "ligands": {"NH2": "amido"}, "about": "Each species is calculated as one molecule in vacuum, in its lowest form found. Molecules are chosen to fill series, and some have never been made.", "series": ["The ions of TaX5, in the gas", "The ions of TaF₅₋ₙ(NH2)ₙ, in the gas", "The ions of TaCl₅₋ₙ(NH2)ₙ, in the gas", "The ions of Ta(NH2)ₙ, in the gas"], "method": {"structure": "The lowest form found of the neutral, a singlet, from starts that the learned potential OrbMol-v2 proposed. It was relaxed in ωB97X-D3(BJ), in PySCF.", "cross_section": "The binary-encounter-Bethe (BEB) model of Kim and Rudd (Phys. Rev. A 50, 3954), a formula with no fitted constant, on the binding and kinetic energies of Hartree–Fock orbitals from PySCF 2.15.1. Those are in def2-TZVP. The level with the largest share (100%) of the orbital that ωB97X-D3(BJ)'s ion lacks is moved to ωB97M-V's vertical ionisation energy, as is any that lies above that, and the others keep Hartree–Fock's energies, which are often too deep. The rates depend strongly on those levels, so they're rougher than the peak. It's the total over all the ions that a collision gives, but leaves out excitation followed by autoionisation. Orbitals of like energies are listed together. Atoms beyond Ne have that basis uncontracted, and SBKJC core potentials, after Huo and Kim (Chem. Phys. Lett. 319, 576). Ionisation from those cores is left out.", "on_G₀W₀'s_levels": "The same sum, on ωB97X-D3(BJ)'s orbitals in that basis, with their binding energies from PySCF's G₀W₀ (density-fitted, by analytic continuation), and with no level moved. Each estimates a band of the photoelectron spectrum, without spin–orbit coupling, though beyond about 20 eV a real band often breaks up into satellites. Levels that DFT puts deeper than 40 eV only keep DFT's energies, and are marked so. A level's make-up is Löwdin's, in the free atoms' orbitals.", "dipole_and_polarisability": "ωB97M-V without its VV10 term, in PySCF, with all electrons in x2c-TZVPPall and diffuse functions. The polarisability is the electronic part alone, from the dipole in small static fields."}, "checks_against_measurements": ["On 1 measured peak cross section of a transition metal's compound, BEB on Hartree–Fock's levels is off by 0.30 Å² (2.0%), but that is too few to judge. BEB on G₀W₀'s levels is off by 9.7%.", "The rates, and the cross sections away from the peak, aren't checked.", "On 23 measured first photoelectron bands of transition metals' compounds (mostly closed shells), G₀W₀ is off by a mean of 0.25 eV (2.6%) and at most 0.7 eV, which passes the limit of 5% that was set beforehand. Their deeper levels aren't checked.", "On 16 measured polarisabilities (of hydrides, halides, three metallocenes and OsO4), ωB97M-V is off by a mean of 0.31 Å³ (3.6%), which passes the limit of 6% that was set beforehand, as do its trends. It had no case like this one, so this counts as unchecked."], "vertical_ionisation_energy_eV": {"ωB97M-V": 8.5, "PBE0-D3(BJ)": 8.04, "r²SCAN-D4": 7.74, "B2GP-PLYP-D3(BJ)": 8.36, "CCSD(T)": 8.41}, "Hartree–Fock_orbitals_[binding_eV,kinetic_eV,electrons]": [[9.6, 41.9, 2, "moved to the ionisation energy"], [10.4, 39.3, 2], [10.7, 38.0, 4], [11.0, 38.4, 2], [12.8, 46.7, 2], [14.2, 43.2, 2], [14.5, 43.1, 2], [15.4, 40.7, 2], [15.9, 37.6, 2], [16.5, 36.4, 4], [17.4, 34.1, 4], [17.6, 33.6, 2], [29.4, 50.8, 8], [30.1, 48.1, 2], [50.2, 46.5, 6], [89.2, 36.2, 2], [422.1, 601.9, 10]], "BEB_cross_section_Å²": {"10 eV": 0.249, "12 eV": 1.11, "15 eV": 2.92, "20 eV": 6.58, "30 eV": 11.9, "50 eV": 16.4, "70 eV": 17.6, "100 eV": 17.3, "200 eV": 14.0, "500 eV": 8.32, "1000 eV": 5.08}, "its_peak": {"eV": 78, "Å²": 17.6}, "BEB_rate_coefficient_for_Maxwellian_electrons_m³_per_s": {"kT = 2 eV": {"value": 5.7e-16, "with_the_methods'_highest_and_lowest_ionisation_energies": [5.7e-16, 7.5e-16]}, "kT = 3 eV": {"value": 4.1e-15, "with_the_methods'_highest_and_lowest_ionisation_energies": [4.1e-15, 4.8e-15]}, "kT = 5 eV": {"value": 2.5e-14, "with_the_methods'_highest_and_lowest_ionisation_energies": [2.5e-14, 2.7e-14]}, "kT = 10 eV": {"value": 1.2e-13, "with_the_methods'_highest_and_lowest_ionisation_energies": [1.2e-13, 1.3e-13]}}, "on_G₀W₀'s_levels": {"G₀W₀_levels_[binding_eV,kinetic_eV,electrons,make-up]": [[8.5, 43.7, 2, "99% N 2p"], [9.3, 40.6, 2, "82% N 2p"], [9.5, 38.8, 4, "88% N 2p"], [9.8, 39.6, 2, "88% N 2p"], [11.5, 48.3, 2, "79% N 2p"], [12.6, 44.2, 2, "68% N 2p"], [12.9, 44.1, 2, "66% N 2p, 21% Ta 5d"], [13.6, 41.8, 2, "65% N 2p"], [14.2, 38.2, 2, "70% N 2p"], [15.3, 37.3, 4, "65% N 2p, 32% H 1s"], [16.0, 34.7, 4, "64% N 2p, 30% H 1s"], [16.3, 34.1, 2, "63% N 2p, 29% H 1s"], [25.3, 51.5, 8, "62% N 2s, 30% H 1s"], [25.8, 48.7, 2, "60% N 2s, 28% H 1s"], [45.1, 46.4, 6, "96% Ta 5p", "DFT's"], [79.5, 36.6, 2, "96% Ta 5s", "DFT's"], [390.9, 601.4, 10, "100% N 1s", "DFT's"]], "BEB_cross_section_Å²": {"10 eV": 0.475, "12 eV": 1.9, "15 eV": 4.38, "20 eV": 8.89, "30 eV": 14.8, "50 eV": 19.6, "70 eV": 20.7, "100 eV": 20.1, "200 eV": 16.0, "500 eV": 9.44, "1000 eV": 5.73}, "its_peak": {"eV": 73, "Å²": 20.7}, "BEB_rate_coefficient_for_Maxwellian_electrons_m³_per_s": {"kT = 2 eV": 9.1e-16, "kT = 3 eV": 6.1e-15, "kT = 5 eV": 3.4e-14, "kT = 10 eV": 1.6e-13}, "agreement": "Its first level, at 8.51 eV, is within 1% of ωB97M-V's vertical ionisation energy. Its peak is 17% above that on Hartree–Fock's levels, and its rate at kT = 3 eV is 49% above theirs."}, "in_ωB97M-V": {"dipole_moment_D": 0.17, "mean_polarisability_Å³": 14.3}, "atoms_in_ωB97X-D3(BJ)_Å": "Ta 0.000 0.000 0.000; N -0.257 -0.103 -1.988; H 0.482 -0.229 -2.662; H -1.151 0.010 -2.440; N -2.002 -0.081 0.340; H -2.636 0.697 0.462; H -2.543 -0.934 0.266; N 1.965 0.261 -0.448; H 2.354 0.669 -1.287; H 2.710 0.126 0.224; N 0.346 -1.680 1.019; H -0.179 -1.977 1.828; H 1.071 -2.346 0.793; N -0.083 1.741 0.995; H 0.643 2.439 0.955; H -0.861 2.052 1.556", "run_times": ["ωB97X-D3(BJ) relaxations of a neutral species, with its vibrations, and its single points in four functionals and with spin–orbit coupling, and its ions at that structure, its Hartree–Fock orbitals and its dipole in small fields, in PySCF (16 atoms): 1,085 s on 8 vCPUs (Intel Xeon).", "ωB97X-D3(BJ) single points of a neutral and its cation, with the neutral's Hartree–Fock orbitals and G0W0 levels, in PySCF (16 atoms): 65 s on 8 vCPUs (AMD EPYC)."]}